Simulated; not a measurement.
{"formula": "Al(OH)2Br·2H2O", "space_group": "C2/c", "property": "relaxed structure and formation energy", "method": {"name": "r²SCAN+rVV10", "program": "dft", "known_error": "On molecular and organic crystals with hydrogen in our tests, none with a Hubbard U, it put 14 formation energies 0.1 eV per atom below their measured enthalpies, and made volumes 5% too small, on average. Its competing phases and elements may have used any of our builds. Put on one zero, their energies agreed within 0.13 meV per atom in nine of ten, but about one magnetic run in fifty ended in another state."}, "notes": ["The hull is built from a list of measured and predicted phases of these elements, in the same method. Most of those were relaxed by a learned potential and then loosely by DFT, which in a few left the potential's cell as it was.", "The formation energy leaves out zero-point energy, which matters with so much hydrogen.", "A label such as O1 counts that element's sites, in the structure's order.", "The formation energy is relative to fcc Al, O₂ molecules, H₂ molecules and solid Br₂.", "Our list of phases has no other structure of this formula, so none was compared.", "The gap in r²SCAN+rVV10 is typically 20 to 30% too narrow, by our tests."], "structure": {"cell": {"a": 9.068, "b": 13.168, "c": 5.142, "beta": 122.93}, "sites": [["Al", "4e", 0, 0.0502, 0.25], ["O", "8f", 0.1312, 0.0403, 0.6764], ["O", "8f", 0.1448, 0.1639, 0.2708], ["H", "8f", 0.0902, 0.2162, 0.1094], ["H", "8f", 0.2386, 0.0741, 0.8271], ["H", "8f", 0.2576, 0.1493, 0.2962], ["Br", "4e", 0, 0.6553, 0.25]], "relaxed_in": "r²SCAN+rVV10", "before_relaxation": {"source": "a measured one from the Crystallography Open Database", "space_group": "C2/c", "cell": {"a": 9.112, "b": 13.372, "c": 5.145, "beta": 122.96}, "sites": [["Al", "4e", 0, 0.0475, 0.25], ["O", "8f", 0.1377, 0.0392, 0.687], ["O", "8f", 0.1479, 0.1617, 0.2683], ["H", "8f", 0.1157, 0.2185, 0.202], ["H", "8f", 0.2311, 0.066, 0.8127], ["H", "8f", 0.2342, 0.1509, 0.261], ["Br", "4e", 0, 0.6554, 0.25]]}}, "values": {"formation_energy_eV_per_atom": -1.493, "energy_above_hull_meV_per_atom": 3, "cohesive_energy_eV_per_atom": 4.05, "band_gap_eV": 5.44, "gap_is_direct": false, "least_direct_gap_eV": 5.46, "density_g_per_cm3": 2.28, "volume_Å3_per_atom": 10.74, "magnetic_order": "none", "dimensions_of_bonding": 1, "is_polar": false, "nearest_neighbours_Å": {"O–H": 0.96, "Al–O": 1.85, "H–Br": 2.3}, "neighbours": {"Al": "6 O (2 at 1.85, 2 at 1.86 and 2 at 1.96 Å) [AlO₆ octahedron, angles 77 to 100°]", "O1": "1 H at 0.96 Å and 2 Al at 1.85 and 1.86 Å (Al–O–Al 103°)", "O2": "2 H at 0.98 Å (105° apart) and 1 Al at 1.96 Å", "H1, H2 and H3": "1 O at 0.96 to 0.98 Å, facing 1 Br at 2.30 to 2.43 Å (O–H···Br 163 to 173°)", "Br": "4 H (2 at 2.30 and 2 at 2.34 Å)"}, "shortest_distances_of_other_pairs_Å": {"Al–Al": 2.89}, "lowest_mixture_of_other_formulas": [{"formula": "AlBr3·6H2O", "space_group": "R-3c", "share_of_atoms": 0.611, "formation_energy_eV_per_atom": -1.221, "structure_is_by_analogy": true}, {"formula": "Al(OH)3", "space_group": "P2_12_12_1", "share_of_atoms": 0.389, "formation_energy_eV_per_atom": -1.926, "structure_is_from": "the Materials Project"}], "energy_above_that_mixture_meV_per_atom": 3}, "measured": ["Measured at an unlisted temperature: a = 9.112 Å, b = 13.372 Å, c = 5.145 Å and β = 122.96° (Sun et al., Dalton Transactions, 2013; COD 7023153). The relaxed volume is 2.0% smaller. In the measured cell, the relaxed fractional coordinates put every atom but H within 0.06 Å of its measured place, and every H within 0.41 Å. A measured place of H is often rough, above all where it was found with X-rays, which hardly see H and put it too near the atom that it is bonded to.", "Measured: volume 10.96 Å³/atom (296 K, diffraction)."], "notes_on_the_results": {"notes": ["DFT reaches this structure both by itself and after a learned potential has taken the relaxation's first steps. No distortion of lower symmetry was looked for, except any that an order of spins or orbitals brings, so the crystal may be unstable against one.", "Through its 6 O, Al shares edges with 2 Al. That count leaves out Br.", "The strongest bonds, judged by their lengths, form chains and single Br atoms, and the shortest contact between those is H–Br at 2.30 Å. Between atoms other than H it is O–O at 3.07 Å.", "The Al(OH)₃ in the mixture lies 12 meV per atom below a measured form, which is in space group P2_1/c (COD 1200016).", "No moments survive from a start with parallel spins.", "The band gap is indirect, from a point near k = (0.26, 0, −0.19) to Γ. At their nearest, the two edges' k-points lie 0.24 Å⁻¹ apart. The least direct gap lies at Γ. Here k is in the reciprocal axes of the conventional cell."]}, "run_times": {"relaxation_and_ground_state": ["r²SCAN+rVV10 single point, 2 runs (24 atoms, 45 k-points, spin-polarised): 5 to 6 s each on 16 vCPUs (AMD EPYC).", "r²SCAN+rVV10 relaxation, 4 runs (24 atoms): from 6 s (24 k-points, 5 steps) to 10 s (45 k-points, 10 steps) on 16 vCPUs (AMD EPYC), summing to 29 s.", "r²SCAN+rVV10 single point with band energies, 3 runs (24 atoms, 45 k-points): from 4 s (bands at 15 k-points) to 6 s (bands at 94 k-points) on 16 vCPUs (AMD EPYC), summing to 14 s.", "Together these used 14 vCPU-minutes."]}}